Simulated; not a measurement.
{"formula": "AmTe2O5Br", "space_group": "I4/mmm", "property": "band gap", "method": {"name": "HSE06, without phonons or spin–orbit coupling", "program": "our DFT code", "known_error": "We have no test on such magnets, and in our tests on four magnetic dioxides of actinides HSE06 missed the measured gap by 0.3 eV on average."}, "notes": ["With americium this gap may depend on the code: in our one test, of its diiodide, VASP's was 0.4 eV narrower than our DFT code's.", "HSE06 with spin–orbit coupling isn't set up here for magnets.", "Spin–orbit coupling, which is left out, splits a partly filled f shell, and may change this gap markedly.", "Coordinates of k are in the reciprocal axes of the conventional cell.", "The remaining notes are on the crystal's structure and ground state.", "Nearly all the compounds of Am from which the hull is built are copies of like elements' compounds, so a missing competing phase is likelier than usual.", "A partly filled 5f shell has several states in r²SCAN, and a calculation can end in one that is up to 0.1 eV per atom above the lowest, with another gap and another ranking of the magnetic orders. In our tests against measurement, r²SCAN bound trivalent americium too weakly, by about 0.8 eV for each Am atom, and tetravalent by 0.4. So it can make americium divalent where it really isn't.", "The ground state's moments on americium are the spins alone, without the orbital moments that spin–orbit coupling brings. In trivalent americium, the usual kind, the orbital moment cancels the spin, so americium may really have no moment.", "r²SCAN puts the filled 5f levels of americium too high and the empty ones too low, so the real gap may be much wider than r²SCAN's, as it was by 1.5 to 2 eV in our tests of three dioxides.", "The ground state's two gaps alone don't show whether spin–orbit coupling has inverted the bands.", "r²SCAN+rVV10 can choose the wrong magnetic order, or give one to a crystal that really has none."], "values": {"band_gap_eV": 3.01, "gap_type": "indirect", "valence_top_at": "zone-boundary point k = (0.5, 0, 0.5)", "conduction_bottom_at": "zone-boundary point k = (0.5, 0.5, 0)", "least_direct_gap_eV": 3.15, "least_direct_gap_at": "zone-boundary point k = (0.5, 0, 0.5)", "band_gap_with_spin_orbit_eV": null}, "structure": {"cell": {"a": 5.397, "c": 18.525}, "sites": [["Am", "4d", 0, 0.5, 0.25], ["Te", "4e", 0, 0, 0.1055], ["Te", "4e", 0, 0, 0.3727], ["Br", "4c", 0, 0.5, 0], ["O", "4e", 0, 0, 0.2695], ["O", "16m", 0.2329, 0.2329, 0.1574]], "relaxed_in": "r²SCAN+rVV10", "starting_structure": "a guess, made by putting other elements into another crystal's structure, with its cell estimated from like compounds, by learned potentials and a fit to DFT's volumes"}, "ground_state": {"method": "r²SCAN+rVV10", "program": "our DFT code", "energy_above_hull_meV_per_atom": 0, "band_gap_eV": 0.45, "band_gap_with_spin_orbit_eV": 0.29, "magnetic_order": "antiferromagnetic"}, "run_times": {"this_property": ["Our DFT code, HSE06 single point with band energies, 2 runs (18 atoms, 32 k-points, bands at 3 k-points, spin-polarised): 97 s to 1.8 min each on 16 vCPUs (AMD EPYC).", "Our DFT code, PBEsol+U single point, 2 runs (18 atoms, 9 k-points, spin-polarised): 16 to 17 s each on 4 vCPUs (Intel Xeon).", "Our DFT code, PBEsol+U search for the lowest filling of the orbitals (18 atoms, 9 k-points, spin-polarised, light settings): 34 s on 4 vCPUs (Intel Xeon).", "Together these used 60 vCPU-minutes."]}}